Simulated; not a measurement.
{"formula": "V6O5F19", "space_group": "P1", "property": "altermagnetism and spin splitting", "method": {"name": "r²SCAN+U+rVV10 (U = 1 eV on V)", "program": "dft", "known_error": "Its classing of a given order agreed with a second analysis for all 137 antiferromagnets in our tests, so it is as sure as the calculated order and structure."}, "notes": ["The remaining notes are on the crystal's structure and ground state.", "In our tests on five chlorides and bromides, the gap in r²SCAN with a U was up to 1.5 eV too narrow. We have tested no fluoride, whose gap may be several eV too narrow.", "r²SCAN+U+rVV10 can choose the wrong magnetic order, or give one to a crystal that really has none.", "A U can give moments to a compound with one d electron that really has none, as it does the metal SrVO₃, and VO₂, whose ions really pair."], "caution": "The crystal's structure or ground state is in some doubt; see the notes after the results.", "values": {"is_altermagnet": false, "largest_spin_moment_within_a_sphere_μB": 0.74}, "structure": {"cell": {"a": 5.505, "b": 5.507, "c": 12.14, "alpha": 76.87, "beta": 89.38, "gamma": 87.35}, "sites": [["V", "1a", 0, 0, 0], ["V", "1a", -0.0109, 0.2305, 0.3341], ["V", "1a", 0.4604, 0.7014, 0.3342], ["V", "1a", 0.4581, 0.0473, 0.6665], ["V", "1a", 0.5542, 0.5075, 1.0001], ["V", "1a", 0.958, 0.5478, 0.6666], ["O", "1a", 0.2624, 0.5007, 0.3343], ["O", "1a", 0.2659, 0.8465, 0.6666], ["O", "1a", 0.7529, 0.709, 1.0003], ["O", "1a", 0.764, 0.3486, 0.6668], ["O", "1a", 0.789, 0.2113, 0.9995], ["F", "1a", 0.0159, 0.9854, 0.8584], ["F", "1a", 0.0194, 0.6664, 0.524], ["F", "1a", 0.027, 0.3323, 0.1895], ["F", "1a", 0.2524, 0.9827, 0.3354], ["F", "1a", 0.251, 0.3307, 0.6648], ["F", "1a", 0.2731, 0.6784, 0.0008], ["F", "1a", 0.2622, 0.1664, 0], ["F", "1a", 0.5213, 0.4951, 0.8591], ["F", "1a", 0.5241, 0.1615, 0.524], ["F", "1a", 0.5144, 0.8299, 0.1923], ["F", "1a", 0.519, 0.6848, 0.4761], ["F", "1a", 0.5229, 0.3518, 0.1409], ["F", "1a", 0.5183, 0.0241, 0.8091], ["F", "1a", 0.7643, 0.0076, 0.3337], ["F", "1a", 0.7456, 0.4962, 0.3327], ["F", "1a", 0.7527, 0.8307, 0.6685], ["F", "1a", 1.0141, 0.8461, 0.1419], ["F", "1a", 1.0252, 0.5179, 0.809], ["F", "1a", 1.0226, 0.1916, 0.4788]], "relaxed_in": "r²SCAN+U+rVV10 (U = 1 eV on V)", "starting_structure": "a calculated one from the Materials Project"}, "ground_state": {"method": "r²SCAN+U+rVV10", "program": "dft", "energy_above_hull_meV_per_atom": 19, "magnetic_order": "antiferromagnetic"}, "notes_on_the_results": {"notes": ["In the calculated order, spins are opposed in all of the V2–V2 pairs at 5.51 Å and in none at 7.61 Å. An element's sites are numbered as they come in the structure. The real crystal's pattern can be another.", "It isn't an altermagnet, since a translation takes one spin's atoms to the other's, which makes the two spins' bands the same at every k-point. None of the orders that were searched is one.", "The remaining notes are on the crystal's structure and ground state.", "The crystal's relaxation moved far from the starting structure."]}}